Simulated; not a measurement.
{"formula": "LiZnAlF6", "space_group": "P-31c", "property": "band gap", "method": {"name": "HSE06, without phonons or spin–orbit coupling, but for the values that name the coupling", "program": "dft"}, "values": {"band_gap_eV": 8.45, "gap_type": "direct", "valence_top_at": "Γ", "conduction_bottom_at": "Γ", "least_direct_gap_eV": 8.45, "band_gap_with_spin_orbit_eV": 8.43}, "structure": {"cell": {"a": 5.014, "c": 8.732}, "sites": [["Li", "2b", 0, 0, 0], ["Zn", "2c", "1/3", "2/3", 0.25], ["Al", "2d", "2/3", "1/3", 0.25], ["F", "12i", 0.0325, 0.367, 0.6343]], "relaxed_in": "r²SCAN", "starting_structure": "a calculated one from the Alexandria database"}, "ground_state": {"method": "r²SCAN", "program": "dft", "energy_above_hull_meV_per_atom": 45, "band_gap_eV": 6.68, "magnetic_order": "none"}, "notes_on_the_results": {"notes": ["The gap with spin–orbit coupling is HSE06's, less the 0.02 eV that the coupling takes from the gap in r²SCAN on this structure.", "The remaining notes are on the crystal's structure and ground state.", "The crystal lies 45 meV per atom above another structure of this formula, one built by analogy with a form of LiMgAlF₆, in space group P321."], "on_the_method": {"known_error": "In our tests on 19 halides to which it gave over 6 eV, HSE06 was 2 eV narrower than the measured gap on average."}}, "run_times": {"this_property": ["HSE06 single point with band energies (18 atoms, 48 k-points, bands at 2 k-points): 20 s on 16 vCPUs (Intel Xeon).", "r²SCAN+SOC single point with band energies (18 atoms, 75 k-points, with a search for the band edges over many further k-points): 7 s on 16 vCPUs (Intel Xeon).", "Together these used 7.2 vCPU-minutes.", "Of these, the runs added for a study of the band edges with spin–orbit coupling (methods run: r²SCAN+SOC) used 1.9 vCPU-minutes.", "A calculation may also rest on runs that weren't added for it."]}}